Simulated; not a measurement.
{"formula": "Y3NTe3", "space_group": "P2_1/c", "property": "refractive index and optical absorption", "method": {"name": "r²SCAN+rVV10 by independent particles, moved to HSE06's gap, without excitons, local fields, phonons or spin–orbit coupling", "program": "dft", "known_error": "In our tests on 54 crystals with direct gaps over 1.2 eV, it missed the refractive index measured below the gap by 3% on average, while Abbe numbers were about a quarter too high, and absorption near the edge was often only half the measured."}, "notes": ["If p, d or f levels of Te form a band edge, spin–orbit coupling mixes them, which can brighten a weak or forbidden transition, though not one that parity forbids, and can shrink the spread between polarisations.", "The onsets share the error of HSE06's gap. In our tests on 150 semiconductors to which it gave 1 to 4 eV, HSE06 missed the measured gap by 0.3 eV on average, and was up to about 1 eV too narrow in ionic ones.", "The remaining notes are on the crystal's structure and ground state.", "The gap in r²SCAN+rVV10 is typically 20 to 30% too narrow, by our tests.", "With spin–orbit coupling a gap in r²SCAN+rVV10 is usually too narrow, so it needn't be nearer the real one than the gap without."], "caution": "Some of these results are doubtful; see the notes after them.", "structure": {"cell": {"a": 8.086, "b": 11.914, "c": 8.629, "beta": 108.86}, "sites": [["Y", "4e", 0.1028, 0.0236, 0.3622], ["Y", "4e", 0.2668, 0.7095, 0.1547], ["Y", "4e", 0.3391, 0.0882, 0.7952], ["N", "4e", 0.1734, 0.5349, 0.1238], ["Te", "4e", 0.0083, 0.234, 0.6871], ["Te", "4e", 0.2757, 0.5202, 0.5862], ["Te", "4e", 0.4536, 0.1916, 0.517]], "relaxed_in": "r²SCAN+rVV10", "starting_structure": "a calculated one from the Materials Project"}, "values": {"refractive_index_at_long_wavelengths": 2.84, "electronic_permittivity": 8.08, "refractive_index_at_589_nm": 3.35, "refractive_index_at_589_nm_by_polarisation": {"along b": 3.13, "at 3° from c": 3.35, "nearly perpendicular to the bc plane": 3.56}, "birefringence_at_long_wavelengths": 0.147, "birefringence_at_589_nm": 0.425, "abbe_number": null, "onset_of_direct_absorption_at_1_per_μm_eV": 2.16, "onset_above_band_gap_eV": 0.37, "onset_of_direct_absorption_at_10_per_μm_eV": 2.5, "direct_absorption_at_589_nm_per_μm": 0.31, "efficiency_of_an_ideal_solar_cell_0.5_μm_thick_by_direct_absorption_percent": 16.7}, "ground_state": {"method": "r²SCAN+rVV10", "program": "dft", "energy_above_hull_meV_per_atom": 0, "magnetic_order": "none"}, "notes_on_the_results": {"notes": ["Every transition is moved up by 0.38 eV, which makes the least direct gap 1.82 eV, as in HSE06. The band gap in HSE06 is 1.79 eV, and without phonons nothing is absorbed between the two.", "The transition across r²SCAN+rVV10's least direct gap, at Γ, is forbidden or nearly so: its Kane energy 2|p|²/m is under 0.01 eV. The first transition at that point whose mean Kane energy is 1 eV or more lies 0.58 eV higher.", "Direct absorption that is under 1 per μm, but can still matter in a thick piece, begins at the least direct gap of 1.82 eV.", "Some polarisation reaches 1 per μm at 2.13 eV, and at 2.29 eV all of them do, a spread of 0.16 eV. The first polarisation lies nearly perpendicular to the bc plane and the last at 3° from c, 80° apart.", "Up to 9 eV, the mean ε₂, smoothed, has a peak of 10 at 4.8 eV.", "Light of 589 nm lies above the direct gap, so the index there is the real part of a complex one, which we haven't tested and which can change fast with the wavelength. The mean index rises by 0.4834 from 656 to 486 nm, for an Abbe number of 4.9, which doesn't count, since the crystal absorbs at or near those wavelengths.", "Sunlight (AM1.5G) offers 19.9 mA/cm² above the band gap of 1.79 eV, of which a film 500 nm thick on a mirror, with no reflection at its front, absorbs 12.3. With only the radiative loss of a perfect absorber with that gap, a film's efficiency would be 16.7%.", "Spin–orbit coupling, which is left out, narrows the least direct gap by 0.18 eV, and may move the onsets by as much. The absorption at 589 nm could then be much stronger.", "The remaining notes are on the crystal's structure and ground state.", "The ground state's band edges weren't searched for again with spin–orbit coupling, so its gap with that may be too wide."]}, "run_times": {"this_property": ["HSE06 single point with band energies (28 atoms, 12 k-points, bands at 5 k-points): 49 s on 32 vCPUs (AMD EPYC).", "r²SCAN+rVV10 single point with independent-particle optics, 2 runs (28 atoms, 24 k-points): 34 s (1 k-point for the optics, 103 empty bands) and 34 min (199 empty bands) on 16 vCPUs (AMD EPYC).", "Together these used 9.6 vCPU-hours."]}}